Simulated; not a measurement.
{"formula": "BeGeAs2", "space_group": "I-42d", "property": "point defect", "of": {"defect": "As vacancy"}, "method": {"name": "r²SCAN supercell at one k-point, searched from several starting structures in PBEsol, corrected for its size, and set against HSE06's band edges", "program": "VASP 6.6.1, with our DFT code for the band edges and the permittivity, and pydefect 0.10.1 for the correction", "known_error": "Seven anion vacancies' levels were 0.6 eV from measured ones on average; formation energies were 0.5 eV off for Schottky and Frenkel pairs, nearly all in halides, and a like calculation of neutral oxygen vacancies was 0.8 eV off."}, "notes": ["Charges from +3 to −1 were calculated, in a supercell of 48 atoms whose images lie 10.1 Å apart. There, at one mean-value k-point, away from Γ, VASP relaxed twelve defect structures with PBEsol, and then, with r²SCAN, the best at each charge that the defect held. A relaxation stops, often at its first step in the second functional, once it is predicted to gain under 4 meV more in the first or 8 meV in the second, and that gain is counted. One that runs out of steps may have up to 50 meV left. The size correction (after Kumagai and Oba) uses a static permittivity of 12.1 to 12.3 by axis."], "caution": "Some of these results are doubtful; see the notes after them.", "structure": {"cell": {"a": 5.4, "c": 10.849}, "sites": [["Be", "4a", 0, 0, 0], ["Ge", "4b", 0, 0, 0.5], ["As", "8d", 0.2217, 0.25, 0.125]], "relaxed_in": "r²SCAN", "starting_structure": "a calculated one from the Materials Project"}, "values": {"host_band_gap_eV": 1.3, "stable_charges": [1, 0, -1], "transition_levels": [{"charges": "+1/0", "above_valence_band_eV": 0.12, "below_conduction_band_eV": 1.18}, {"charges": "0/-1", "above_valence_band_eV": 0.58, "below_conduction_band_eV": 0.72}], "formation_energy_with_fermi_level_at_valence_band_top_eV": {"+1": 2.08, "0": 2.2, "-1": 2.78}, "formation_energy_with_fermi_level_in_mid_gap_eV": 2.13, "growth_for_these_energies": {"favours_the_defect": "most", "chemical_potentials_from_elements_at_0_K_eV": {"As": -0.49}, "in_equilibrium_with": ["elemental Be", "elemental Ge"]}, "opposite_growth": {"chemical_potentials_from_elements_at_0_K_eV": {"As": 0.0}, "in_equilibrium_with": ["elemental As"], "adds_to_formation_energy_eV": 0.49}, "unpaired_electrons": {"+1": 0, "0": 1, "-1": 0}, "capture_of_a_carrier": {"charge_before": 0, "captures": "electron", "zero_phonon_line_eV": 0.72, "relaxation_energy_eV": 0.22, "mean_phonon_energy_meV": 26, "huang_rhys_factor": 8.3, "classical_barrier_to_nonradiative_capture_eV": 0.28, "emission_peak_if_radiative_eV": 0.5, "emission_width_at_300_K_eV": 0.26}}, "ground_state": {"method": "r²SCAN", "program": "our DFT code", "energy_above_hull_meV_per_atom": 0, "magnetic_order": "none"}, "notes_on_the_results": {"notes": ["Aligned by the mean electrostatic potential, HSE06's valence-band top lies 0.19 eV below r²SCAN's, and its conduction-band bottom 0.18 eV above r²SCAN's, whose gap is 0.92 eV with the supercell's settings. Unless it is said below, a deep level stays put while those edges move, so its depth changes by that edge's shift.", "At a charge of +1, its 2 nearest Be (at first 2.26 Å away) move about 0.4 Å outwards, and its 2 nearest Ge (at first 2.43 Å away) move about 0.2 Å inwards. At a charge of 0, with one unpaired electron and 55% of the atoms' spin on two Ge and one As, its 2 nearest Be (at first 2.26 Å away) move about 0.35 Å outwards, and its 2 nearest Ge (at first 2.43 Å away) move about 0.3 Å inwards. At a charge of −1, its 2 nearest Be (at first 2.26 Å away) move about 0.3 Å outwards, and its 2 nearest Ge (at first 2.43 Å away) move about 0.35 Å inwards.", "At a charge of 0 the defect can capture an electron from the conduction-band bottom, which frees 0.72 eV. The atoms then move, by 2.5 amu^½ Å in mass-weighted distance, and give 0.22 eV to phonons, so the emission peaks at 0.50 eV. By the forces that set off that motion, the phonons' mean energy is 26 meV, and so the Huang–Rhys factor is 8.3. That makes the band 0.18 eV wide at half its height in the cold, and 0.26 eV at 300 K. The two states' parabolas cross 0.28 eV up, which is the classical barrier to capture without light. Any error in HSE06's gap passes into these energies. Stiff modes rule the phonons' mean energy, so the Huang–Rhys factor is a lower bound. In our tests in GaN, this method's emission peaks were 0.15 to 0.9 eV too low.", "The level (+1/0) lies inside r²SCAN's own valence band, and would leave the gap if it moved with that edge to HSE06's.", "The remaining notes are on the crystal's structure and ground state.", "At its size, the gap in r²SCAN is typically 20 to 40% too narrow, by our tests, and can be under half the real one."]}, "run_times": {"this_property": ["Our DFT code, r²SCAN single point (8 atoms, 75 k-points): 8 s on 4 vCPUs (AMD EPYC).", "Our DFT code, HSE06 single point with band energies (8 atoms, 5×5×5 k-mesh, bands at 4 k-points): 63 s on 16 vCPUs (AMD EPYC).", "Our DFT code, r²SCAN single point with band energies (8 atoms, 147 k-points, bands at 4 k-points): 8 s on 4 vCPUs (AMD EPYC).", "Our DFT code, r²SCAN DFPT Γ-point phonons, permittivity and Born charges with their ground state (8 atoms, 147 k-points, 8×8×8 k-mesh for the density and further k-points of its own for the field's response): 3.5 min on 4 vCPUs (Intel Xeon 6975P-C).", "pydefect, finite-size charge corrections, 13 runs: 1 to 4 s each on 4 vCPUs (AMD EPYC), summing to 36 s.", "Its runs, timed or not, include those on the perfect crystal, and any on an element, but not those behind its hull of competing phases."]}}